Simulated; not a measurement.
{"guest": "Ge", "face": "Rh(100)", "about": "Ge in place of Rh, from the face inwards. That bears on whether it gathers at the face of a growing film of Rh, or is buried in it.", "method": "Plane-wave PAW DFT in VASP 6.6.1, with its usual datasets at 450 eV. rev-vdW-DF2 made the structures, from the proposals of the learned potential PET-MAD. RPBE, BEEF-vdW and r²SCAN+rVV10 are single points on those, with all lengths scaled to each one's own lattice. The face is an ideal one, in a small cell with no other defect, and energies are electronic unless they say otherwise. The slab is Rh48, 9.4 Å thick with its lowest 16 atoms held, in a cell of 0.58 nm² by 23 Å. Its k-mesh is 3×3 for structures and 5×5 for energies, which are extrapolated from a Gaussian smearing of 0.2 eV, and have a dipole correction. The slab's runs have no spin, and each state was tested for a magnet from one start in rev-vdW-DF2. Against rev-vdW-DF2's, lengths are +1.2% in RPBE, +1.2% in BEEF-vdW, -0.3% in r²SCAN+rVV10. The guest is counted from solid Ge, and the atom that it replaces from solid Rh.", "search": "One Rh atom was replaced in each of 3 of its planes. At each site, PET-MAD relaxed 32 starts up to 1.5 Å off the site, and DFT the lowest one or two that stayed within 2.4 Å of it and left the other atoms on theirs. Any structure in which whole planes of the film had slid was set aside, even if lower, since these values are for the unfaulted film. The guest may be lower between the atoms, on top of the face, or where a neighbour has filled the site, none of which is sought here, and nor is any barrier.", "known_errors": ["Our check against measurements, mostly quoted ones, had only lone atoms in pure metals, with no halogen and only two on a lattice site. It added the interstitials' zero-point energies. For the deepest H's energy against the enthalpy of solution in the bulk, in 14 cases (H), rev-vdW-DF2 was off by a mean 0.11 eV (24% of their mean size), and by 21% in the changes between them, which met our mark. The first figure is 42% in RPBE, 52% in BEEF-vdW and 23% in r²SCAN+rVV10. For the face's state against the deepest, beside the enthalpy of segregation, in 15 cases (C, S, Si and H), rev-vdW-DF2 was off by a mean 0.29 eV (23% of their mean size), and by 56% in the changes between them, which missed our mark. The first figure is 25% in RPBE, 25% in BEEF-vdW and 30% in r²SCAN+rVV10. Those on a lattice site were off by 0.70 eV (50%) and 0.75 eV (79%), against measurements that we had marked beforehand as weak.", "In random samples, the differences between a case's states and tops moved by a mean 0.01 eV (1% of their mean size) and at most 0.10 eV, in 174 cases, with two more k-points each way in rev-vdW-DF2. Lone atoms' formation energies then moved by a mean 0.01 eV (1% of their mean size) and at most 0.14 eV, in 171 cases. The Bader charges' grid wasn't tested.", "Our DFT code, a second code with its own datasets, differed on the energies between states and tops by a mean 0.02 eV (1% of their mean size) and at most 0.14 eV, in 122 cases, and in r²SCAN+rVV10 by a mean 0.02 eV (1% of their mean size) and at most 0.15 eV, in 122 cases. It didn't repeat the formation energies.", "On lattice sites, a larger slab moved those differences in rev-vdW-DF2 by a mean 0.11 eV (13% of their mean size) and at most 0.53 eV, in 18 cases, and the formation energies by a mean 0.09 eV (5% of their mean size) and at most 0.59 eV, in 20 cases.", "Between the atoms, a larger slab moved those differences in rev-vdW-DF2 by a mean 0.08 eV (4% of their mean size) and at most 0.37 eV, in 9 cases, and the formation energies by a mean 0.05 eV (4% of their mean size) and at most 0.20 eV, in 9 cases.", "With three times the starts, on the same potential, 1 of 119 states and 1 of 15 tops were new or over 0.05 eV lower."], "sites": [{"site_under_the_outermost_atoms_Å": 0.0, "the_guest_lies": "in the site", "formation_energy_eV": {"rev-vdW-DF2": -1.71, "RPBE": -1.57, "BEEF-vdW": -1.59, "r²SCAN+rVV10": -1.8, "range": "0.23 eV, 14% of their mean size", "signs": "agree"}, "energy_over_that_at_3.7_Å_eV": {"rev-vdW-DF2": -1.14, "RPBE": -0.98, "BEEF-vdW": -0.98, "r²SCAN+rVV10": -1.12, "range": "0.16 eV, 15% of their mean size", "signs": "agree"}, "in_rev-vdW-DF2": {"move_off_the_site_Å": 0.07, "height_over_the_clean_face's_outermost_atoms_Å": 0.07, "nearest_neighbours_Å": {"Rh": [2.69, 2.69, 2.69, 2.69, 2.69, 2.69, 2.69, 2.69]}, "bader_charge_e": 0.33, "largest_move_of_a_film_atom_Å": 0.02, "it_and_its_neighbours_Å": "Ge 0.00 0.00 0.07; Rh -1.90 1.90 0.01; Rh 1.90 1.90 0.01; Rh 1.90 -1.90 0.01; Rh -1.90 -1.90 0.01; Rh 0.00 1.90 -1.83; Rh -1.90 0.00 -1.83; Rh 0.00 -1.90 -1.83; Rh 1.90 0.00 -1.83"}}, {"site_under_the_outermost_atoms_Å": 1.8, "the_guest_lies": "in the site", "formation_energy_eV": {"rev-vdW-DF2": -0.74, "RPBE": -0.78, "BEEF-vdW": -0.83, "r²SCAN+rVV10": -0.9, "range": "0.16 eV, 20% of their mean size", "signs": "agree"}, "energy_over_that_at_3.7_Å_eV": {"rev-vdW-DF2": -0.18, "RPBE": -0.19, "BEEF-vdW": -0.22, "r²SCAN+rVV10": -0.22, "range": "0.04 eV, 20% of their mean size", "signs": "agree"}, "in_rev-vdW-DF2": {"move_off_the_site_Å": 0.01, "height_over_the_clean_face's_outermost_atoms_Å": -1.82, "nearest_neighbours_Å": {"Rh": [2.61, 2.61, 2.61, 2.61, 2.7, 2.7, 2.7, 2.7, 2.7, 2.7, 2.7, 2.7]}, "bader_charge_e": 0.57, "largest_move_of_a_film_atom_Å": 0.02, "it_and_its_neighbours_Å": "Ge 0.00 0.00 -1.82; Rh 1.89 0.00 -0.01; Rh -1.89 0.00 -0.01; Rh 0.00 -1.89 -0.01; Rh 0.00 1.89 -0.01; Rh -1.91 1.91 -1.83; Rh 1.91 1.91 -1.83; Rh -1.91 -1.91 -1.83; Rh 1.91 -1.91 -1.83; Rh 0.00 1.90 -3.73; Rh 1.90 0.00 -3.73; Rh -1.90 0.00 -3.73; Rh 0.00 -1.91 -3.73"}}, {"site_under_the_outermost_atoms_Å": 3.7, "the_guest_lies": "in the site", "formation_energy_eV": {"rev-vdW-DF2": -0.57, "RPBE": -0.59, "BEEF-vdW": -0.61, "r²SCAN+rVV10": -0.67, "range": "0.10 eV, 16% of their mean size", "signs": "agree"}, "in_rev-vdW-DF2": {"move_off_the_site_Å": 0.01, "height_over_the_clean_face's_outermost_atoms_Å": -3.75, "nearest_neighbours_Å": {"Rh": [2.69, 2.69, 2.69, 2.69, 2.7, 2.7, 2.7, 2.7, 2.71, 2.71, 2.71, 2.71]}, "bader_charge_e": 0.46, "largest_move_of_a_film_atom_Å": 0.02, "it_and_its_neighbours_Å": "Ge 0.00 0.00 -3.75; Rh 0.00 1.91 -5.65; Rh 1.91 0.00 -5.65; Rh -1.91 0.00 -5.65; Rh 0.00 -1.91 -5.65; Rh 1.89 0.00 -1.82; Rh 0.00 1.89 -1.82; Rh -1.89 0.00 -1.82; Rh 0.00 -1.89 -1.82; Rh 1.92 1.92 -3.73; Rh -1.92 1.92 -3.73; Rh 1.92 -1.92 -3.73; Rh -1.92 -1.92 -3.73"}}], "run_times": ["rev-vdW-DF2 single points on a crystal at several volumes in VASP, 2 runs (1 to 2 atoms): 361 to 756 s each on 16 vCPUs (AMD EPYC).", "RPBE single points on a crystal at several volumes in VASP, 2 runs (1 to 2 atoms): 28 to 40 s each on 16 vCPUs (AMD EPYC, Intel Xeon).", "BEEF-vdW single points on a crystal at several volumes in VASP, 2 runs (1 to 2 atoms): 242 to 414 s each on 16 vCPUs (AMD EPYC, Intel Xeon).", "r²SCAN+rVV10 single points on a crystal at several volumes in VASP, 2 runs (1 to 2 atoms): 82 to 207 s each on 16 vCPUs (AMD EPYC).", "a search with the learned potential PET-MAD, 4 runs (48 atoms): 43 to 63 s each on 16 vCPUs (AMD EPYC).", "rev-vdW-DF2 relaxation of a slab in VASP, with the learned potential PET-MAD choosing the steps, 5 runs (48 atoms): 513 to 966 s each on 16 vCPUs (AMD EPYC).", "rev-vdW-DF2 single point on a slab in VASP, with Bader's charges by critic2, 4 runs (48 atoms): 787 to 1,372 s each on 16 vCPUs (AMD EPYC).", "RPBE, BEEF-vdW and r²SCAN+rVV10 single points on a slab in VASP, 4 runs (48 atoms): 3,641 to 4,822 s each on 16 vCPUs (AMD EPYC).", "rev-vdW-DF2 test for spin in VASP, 4 runs (48 atoms): 1,504 to 4,755 s each on 16 vCPUs (AMD EPYC, Intel Xeon)."]}